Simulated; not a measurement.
{"formula": "SrTaO2N", "space_group": "Pmc2_1", "property": "relaxed structure and formation energy", "method": {"name": "r²SCAN", "program": "dft", "known_error": "On oxides and halides in our tests, it missed measured formation enthalpies by 0.07 eV per atom and volumes by 1% on average. Its competing phases and elements may have used any of our builds. Put on one zero, their energies agreed within 0.13 meV per atom in nine of ten, but about one magnetic run in fifty ended in another state."}, "notes": ["A learned potential took the relaxation's first steps, and DFT finished it. No distortion of lower symmetry was looked for, except any that an order of spins or orbitals brings, so the crystal may be unstable against one.", "The values with spin–orbit coupling rest on a further run, with no atom moved. All the others leave it out.", "The hull is built from a list of measured and predicted phases of these elements, in the same method. Most of those were relaxed by a learned potential and then loosely by DFT, which in a few left the potential's cell as it was.", "In our tests the cohesive energies of 22 transition metals missed by 0.4 eV per atom on average, and a compound carries its elements' errors in proportion.", "A label such as O1 counts that element's sites, in the structure's order.", "The formation energy is relative to fcc Sr (ferromagnetic in r²SCAN, unlike the real metal; the moments lower that metal by about 8 meV per Sr atom), bcc Ta, O₂ molecules and N₂ molecules.", "The relaxed crystal is itself among the listed phases, one from the Materials Project.", "The gap in r²SCAN is typically 20 to 30% too narrow, by our tests."], "structure": {"cell": {"a": 3.973, "b": 5.775, "c": 5.77}, "sites": [["Sr", "2a", 0, 0.2352, 0], ["Ta", "2b", 0.5, 0.2665, 0.499], ["O", "2a", 0, 0.2288, 0.4699], ["O", "2b", 0.5, 0.015, 0.2035], ["N", "2b", 0.5, 0.4894, 0.7396]], "relaxed_in": "r²SCAN", "before_relaxation": {"source": "a calculated one from the Alexandria database", "space_group": "Pmc2_1", "cell": {"a": 4.008, "b": 5.82, "c": 5.828}, "sites": [["Sr", "2a", 0, 0.2372, 0], ["Ta", "2b", 0.5, 0.2664, 0.497], ["O", "2a", 0, 0.2306, 0.4655], ["O", "2b", 0.5, 0.0178, 0.1955], ["N", "2b", 0.5, 0.4874, 0.7387]]}}, "values": {"formation_energy_eV_per_atom": -2.678, "energy_above_hull_meV_per_atom": 0, "cohesive_energy_eV_per_atom": 6.72, "band_gap_eV": 1.59, "gap_is_direct": false, "least_direct_gap_eV": 1.64, "density_g_per_cm3": 7.89, "volume_Å3_per_atom": 13.24, "magnetic_order": "none", "formation_energy_with_spin_orbit_eV_per_atom": -2.675, "band_gap_with_spin_orbit_eV": 1.54, "least_direct_gap_with_spin_orbit_eV": 1.58, "dimensions_of_bonding": 3, "is_polar": true, "nearest_neighbours_Å": {"Ta–N": 1.89, "Ta–O": 2.01, "Sr–O": 2.63}, "neighbours": {"Sr": "8 O at 2.63 to 3.10 Å and 4 N (2 at 2.89 and 2 at 2.90 Å) [SrO₈N₄ cuboctahedron]", "Ta": "2 N at 1.89 and 2.06 Å and 4 O (3 at 2.01 and 1 at 2.24 Å) [TaN₂O₄ octahedron, uneven bonds, angles 82 to 98°]", "O1": "2 Ta at 2.01 Å (164° apart) and 4 Sr (2 at 2.69 to 2.71 and 2 at 3.06 to 3.10 Å)", "O2": "2 Ta at 2.01 and 2.24 Å (166° apart) and 4 Sr (2 at 2.63 and 2 at 2.99 Å)", "N": "2 Ta at 1.89 and 2.06 Å (180° apart) and 4 Sr (2 at 2.89 and 2 at 2.90 Å)"}, "shortest_distances_of_other_pairs_Å": {"Sr–Ta": 3.5, "Ta–Ta": 3.95, "Sr–Sr": 3.96}, "lowest_mixture_of_other_formulas": [{"formula": "Sr2TaO3N", "space_group": "Cmcm", "share_of_atoms": 0.467, "formation_energy_eV_per_atom": -2.794, "structure_is_from": "OQMD"}, {"formula": "Sr5Ta4O15", "space_group": "P-3c1", "share_of_atoms": 0.32, "formation_energy_eV_per_atom": -3.329, "structure_is_from": "the Materials Project"}, {"formula": "Ta3N5", "space_group": "Cmcm", "share_of_atoms": 0.213, "formation_energy_eV_per_atom": -1.274, "structure_is_from": "the Materials Project"}], "energy_above_that_mixture_meV_per_atom": -37}, "measured": ["Measured on SrTaO2N (alloy, I4/mcm): band gap 2.2 eV.", "Measured on SrTaO2N (tetragonal perovskite, I4/mcm): band gap 2.1 eV (powder, diffuse reflectance).", "Measured on SrTaO2N (perovskite, I4/mcm): optical gap 2.1 eV (powder, 298 K, diffuse reflectance onset).", "Measured on SrTaO2N (I4/mcm): optical gap 2.1 eV (powder, diffuse reflectance onset).", "Measured on SrTaO2N (perovskite, I4/mcm): optical gap 2.1 eV (powder, from absorption onset wavelength, diffuse reflectance)."], "notes_on_the_results": {"notes": ["Through its 8 O and 4 N, Sr shares faces with 6 Sr and 8 Ta, and corners with 12 Sr. Through its 4 O and 2 N, Ta shares faces with 8 Sr, and corners with 6 Ta (Ta–N/O–Ta 164 to 180°).", "Another structure of this formula, one from the Materials Project in space group Pc, lies 1 meV per atom above the crystal, which counts as a tie, and has nearly the same volume.", "No moments survive from a start with parallel spins.", "The band gap is indirect, from the zone-boundary point k = (0.5, 0, 0) to Γ. The least direct gap lies at Γ. Here k is in the reciprocal axes of the conventional cell."]}, "run_times": {"relaxation_and_ground_state": ["The learned potential PET-MAD, first guess at the structure, which DFT may not use (10 atoms): 10 s on 4 vCPUs (Intel Xeon).", "r²SCAN single point, 3 runs (10 atoms): from 11 s (48 k-points) to 27 s (280 k-points) on 4 vCPUs (Intel Xeon), summing to 57 s.", "r²SCAN relaxation (10 atoms, 72 k-points, 7 steps): 25 s on 4 vCPUs (Intel Xeon).", "r²SCAN single point with band energies, 2 runs (10 atoms, 72 k-points): 11 s (bands at 15 k-points) and 34 s (bands at 103 k-points) on 4 vCPUs (Intel Xeon).", "r²SCAN+SOC single point with band energies (10 atoms, 48 k-points, bands at 13 k-points): 35 s on 4 vCPUs (Intel Xeon).", "Together these used 11 vCPU-minutes."]}}